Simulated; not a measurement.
{"formula": "La3TiP5", "space_group": "P6_3/mcm", "property": "plasma frequency and Fermi velocity", "method": {"name": "r²SCAN", "program": "The DFT code and BoltzTraP2 26.3.1", "known_error": "In our tests on 28 metals, its plasma frequencies missed the measured ones by 13% in the median and were mostly too high, most of all in the magnets Fe and FeSn, at 1.7 and 2.6 times the measured."}, "notes": ["BoltzTraP2 interpolated the bands from 324 irreducible k-points. The sums over the Fermi surface are at 300 K, without spin–orbit coupling. The plasma frequency is Drude's, unscreened. All electrons are taken to have one mean free path λ, which isn't calculated. Correlations that make electrons heavier are left out."], "values": {"plasma_frequency_eV": 3.31, "rms_fermi_velocity_1e5_m_per_s": 6.13, "resistivity_times_mean_free_path_1e-16_ohm_m2": 32.2, "lowest_plasma_frequency_eV": 1.79, "highest_plasma_frequency_eV": 5.15, "resistivity_times_mean_free_path_along_best_axis_1e-16_ohm_m2": 16.1, "resistivity_times_mean_free_path_along_worst_axis_1e-16_ohm_m2": 64.1}, "structure": {"cell": {"a": 8.792, "c": 5.79}, "sites": [["La", "6g", 0.3802, 0, 0.25], ["Ti", "2b", 0, 0, 0], ["P", "4d", "1/3", "2/3", 0], ["P", "6g", 0.7629, 0, 0.25]], "relaxed_in": "r²SCAN", "starting_structure": "a calculated one from the Open Quantum Materials Database"}, "ground_state": {"method": "r²SCAN", "program": "dft", "energy_above_hull_meV_per_atom": 89, "magnetic_order": "none"}, "notes_on_the_results": {"notes": ["The plasma frequency is 1.79 eV in the ab plane and 5.15 along c, with a root mean square of 3.31.", "The resistivity times λ is 64.1 × 10⁻¹⁶ Ω m² in the ab plane and 16.1 along c, with a harmonic mean of 32.2."]}, "run_times": {"this_property": ["r²SCAN single point with band energies, 7 runs (18 atoms, 175 k-points): from 9 s (bands at 30 k-points) to 33 s (bands at 320 k-points) on 16 vCPUs (AMD EPYC), summing to 2.6 min.", "BoltzTraP2, band interpolation and Boltzmann transport, 4 runs (18 atoms, 5 bands): from 4 s (30 irreducible k-points) to 4 s (324 irreducible k-points) on 4 vCPUs (AMD EPYC), summing to 16 s.", "Together these used 43 vCPU-minutes."]}}